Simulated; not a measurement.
{"formula": "Sc4Pt2Sn", "space_group": "P6_3/mmc", "property": "optical response and colour of a metal", "method": {"name": "r²SCAN", "program": "dft", "known_error": "In our tests on 21 metals, its reflectance near 633 nm missed the measured one by 4 percentage points in the median, but by 19 to 28 in copper, TiN and AuAl₂, and in an earlier test by 38 in VN."}, "notes": ["The spectrum is that of independent particles, without local fields or spin–orbit coupling. The free electrons' damping isn't calculated, but taken as 0.1 eV. The transitions between bands are smeared by 0.1 eV, and their lifetimes, which would smooth peaks and dips, are left out.", "A reflectance is a flat surface's at normal incidence, and the colour is that of its mirror reflection in daylight. They and ε are means over polarisations. The film is free-standing and has that mean ε, and the sunlight is AM1.5G. The sphere is far smaller than the wavelength, and a value for a range is a mean over photon energy. The dip is the lowest clear local minimum from 390 to 750 nm, and its place is only rough.", "The lowest plasmon is taken as the first energy at which ε₁ rises through zero with an ε₂ under 2, or under 5 if that zero is sharp. The strongest peak of energy loss can lie far higher. Over 8 eV ε₁ often grazes zero, so the plasmon can be many eV wide, and another zero could have counted. Its energy hasn't been tested against measurement."], "values": {"unscreened_plasma_energy_of_free_electrons_eV": 2.22, "least_unscreened_plasma_energy_over_polarisations_eV": 2.03, "polarisation_of_plasmon_and_onset": "along c", "lowest_plasmon_eV": 13.32, "interband_onset_eV": null, "reflectance_percent": {"450 nm": 36, "550 nm": 45, "633 nm": 45, "650 nm": 46}, "permittivity_at_633_nm": {"ε1": 0.22, "ε2": 12}, "dip_in_reflectance": {"wavelength_nm": 410, "reflectance_percent": 36}, "interband_ε2": {"0.5 eV": 70, "0.75 eV": 64, "1 eV": 48, "1.25 eV": 27, "1.5 eV": 19, "2 eV": 12, "3 eV": 9.5, "5 eV": 12}, "colour_CIELAB": {"L*": 72, "a*": -1, "b*": 9, "C*": 9}, "sunlight_absorbed_by_an_opaque_piece_percent": 45, "daylight_through_a_10_nm_film_percent": 37, "width_of_hyperbolic_range_eV": 0.0, "absorption_of_a_small_sphere_in_water_um2_per_um3": {"400 to 700 nm": 19, "700 to 1350 nm": 6.7}, "mean_interband_ε2_from_800_to_2500_nm": 44}, "structure": {"cell": {"a": 4.763, "c": 14.428}, "sites": [["Sc", "2a", 0, 0, 0], ["Sc", "2c", "1/3", "2/3", 0.25], ["Sc", "4f", "1/3", "2/3", 0.6269], ["Pt", "4f", "1/3", "2/3", 0.0582], ["Sn", "2b", 0, 0, 0.25]], "relaxed_in": "r²SCAN", "starting_structure": "a calculated one from the Alexandria database"}, "ground_state": {"method": "r²SCAN", "program": "dft", "energy_above_hull_meV_per_atom": 83, "magnetic_order": "none"}, "notes_on_the_results": {"notes": ["The free electrons' plasma energy is 2.22 eV (2.0 across c and 2.6 along c). The plasmon is given for light polarised along c, where the crystal conducts best. That polarisation's ε₁ first rises through zero at 1.85 eV, but with an ε₂ of 10 that is too damped to count as a plasmon. The lowest zero that is sharp, or has little loss, is the plasmon at 13.32 eV.", "Up to 8 eV, the mean ε₂ of the transitions between bands has local peaks of 13 at 3.3 eV and 13 at 4.8 eV. For light polarised along c, the ε₂ of the transitions between bands is already over 1 at 0.3 eV, the lowest energy that is looked at, so no onset is given. A clear window, in which it stays under 1 just above the plasmon, is looked for only where the plasmon lies under 5 eV.", "At 633 nm, by axis, ε is −0.60 + 12i across c and 1.9 + 11i along c. Depending on the polarisation, it reflects 46% across c and 42% along c, a contrast of 5 points by the unrounded values.", "Between 0.5 and 5 eV, a small sphere of it in water absorbs with its most prominent peak at 2.48 eV, where its cross-section for each volume is 23 μm² per μm³ and ε is 1.4 + 8.8i for the polarisation that absorbs most. By 5 eV that cross-section has risen further, to 43. The sphere's plasmon needs ε₁ near −3.5 and a small ε₂.", "From 0.33 eV to 0.84 eV, ε₁ is negative for one polarisation and positive for another, and that is the widest of several such stretches. But to count as hyperbolic it has to be larger in size than ε₂ in both, and no such range is 0.05 eV wide. Within that stretch it comes nearest at 0.67 eV, where ε is 18 + 68i across c and −18 + 71i along c."]}, "run_times": {"this_property": ["r²SCAN single point with independent-particle optics (14 atoms, 243 k-points, 237 bands, k·p interpolation between the k-points): 3.0 min on 4 vCPUs (Intel Xeon)."]}}